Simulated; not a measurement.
{"formula": "Sr2CoRuO6", "space_group": "C2/m", "property": "band gap", "method": {"name": "HSE06, without phonons or spin–orbit coupling", "program": "dft", "known_error": "In our tests on 44 magnetic insulators of 3d metals, HSE06 missed the measured gap, mostly an edge of absorption, by 0.7 eV on average, and was usually too wide."}, "notes": ["Whether the gap is direct is judged in the zone of the magnetic cell, which is twice as large as the crystal's primitive cell and folds its bands.", "An atomic sphere holds only a third to three quarters of a 4d or 5d ion's spin.", "The remaining notes are on the crystal's structure and ground state.", "A non-collinear magnetic order, of which none was calculated, may be lower.", "r²SCAN+U can choose the wrong magnetic order, or give one to a crystal that really has none.", "With a U, an order of the d orbitals can distort a crystal far more than it really does."], "caution": "Some of these results are doubtful; see the notes after them.", "structure": {"cell": {"a": 7.563, "b": 8.01, "c": 5.456, "beta": 133.59}, "sites": [["Sr", "4g", 0, 0.2493, 0], ["Co", "2c", 0, 0, 0.5], ["Ru", "2d", 0, 0.5, 0.5], ["O", "4h", 0, 0.2575, 0.5], ["O", "4i", 0.2135, 0, 0.4365], ["O", "4i", 0.2884, 0, 0.0131]], "relaxed_in": "r²SCAN+U (U = 2.3 eV on Co)", "starting_structure": "a calculated one from the Materials Project"}, "values": {"band_gap_eV": 2.16, "gap_type": "indirect, but nearly direct", "least_direct_gap_eV": 2.17, "sizes_of_the_largest_moments_within_atomic_spheres_μB": {"Co": 3.02, "Ru": 1.59, "O": 0.21}}, "ground_state": {"method": "r²SCAN+U", "program": "dft", "energy_above_hull_meV_per_atom": 0, "band_gap_eV": 0.68, "magnetic_order": "antiferromagnetic", "kind_of_order_is_decided_in_this_method": false}, "notes_on_the_results": {"notes": ["HSE06 can hold up moments and open a false gap in a compound of a 4d or 5d metal that is really a metal, as many ruthenates and molybdates are.", "The remaining notes are on the crystal's structure and ground state.", "The crystal's relaxation began in space group R-3 with 10 atoms in the primitive cell, and didn't keep that symmetry.", "The ground state leaves out spin–orbit coupling, which is strong on Ru, and can change or remove the moments, and with them the order and any gap."]}, "run_times": {"this_property": ["HSE06 single point with band energies (20 atoms, 36 k-points, bands at 8 k-points, spin-polarised): 40 s on 16 vCPUs (AMD EPYC)."]}}